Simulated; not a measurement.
{"formula": "Ca5ZnPb3", "space_group": "P6_3/mcm", "property": "optical response and colour of a metal", "method": {"name": "r²SCAN", "program": "dft", "known_error": "In our tests on 21 metals, its reflectance near 633 nm missed the measured one by 4 percentage points in the median, but by 19 to 28 in copper, TiN and AuAl₂, and in an earlier test by 38 in VN."}, "notes": ["The spectrum is that of independent particles, without local fields or spin–orbit coupling. The free electrons' damping isn't calculated, but taken as 0.1 eV. The transitions between bands are smeared by 0.1 eV, and their lifetimes, which would smooth peaks and dips, are left out.", "A reflectance is a flat surface's at normal incidence, and the colour is that of its mirror reflection in daylight. They and ε are means over polarisations. The film is free-standing and has that mean ε, and the sunlight is AM1.5G. The sphere is far smaller than the wavelength, and a value for a range is a mean over photon energy.", "The lowest plasmon is taken as the first energy at which ε₁ rises through zero with an ε₂ under 2, or under 5 if that zero is sharp. The strongest peak of energy loss can lie far higher."], "structure": {"cell": {"a": 9.488, "c": 6.855}, "sites": [["Ca", "4d", "1/3", "2/3", 0], ["Ca", "6g", 0.2716, 0, 0.25], ["Zn", "2b", 0, 0, 0], ["Pb", "6g", 0.6153, 0, 0.25]], "relaxed_in": "r²SCAN", "starting_structure": "a calculated one from the Materials Cloud three-dimensional crystals database, as copied in the data set Massive Atomic Diversity"}, "values": {"unscreened_plasma_energy_of_free_electrons_eV": 2.66, "least_unscreened_plasma_energy_over_polarisations_eV": 1.86, "polarisation_of_plasmon_and_onset": "along c", "lowest_plasmon_eV": 7.67, "interband_onset_eV": null, "reflectance_percent": {"450 nm": 55, "550 nm": 54, "633 nm": 52, "650 nm": 52}, "permittivity_at_633_nm": {"ε1": -0.49, "ε2": 18}, "interband_ε2": {"0.5 eV": 40, "0.75 eV": 15, "1 eV": 15, "1.25 eV": 21, "1.5 eV": 19, "2 eV": 18, "3 eV": 8.8, "5 eV": 5.4}, "plasmonic_quality_−ε1/ε2_at_633_nm": 0.03, "colour_CIELAB": {"L*": 78, "a*": -1, "b*": -1, "C*": 1}, "sunlight_absorbed_by_an_opaque_piece_percent": 46, "daylight_through_a_10_nm_film_percent": 27, "width_of_hyperbolic_range_eV": 0.0, "absorption_of_a_small_sphere_in_water_um2_per_um3": {"400 to 700 nm": 21, "700 to 1350 nm": 5.8}, "mean_interband_ε2_from_800_to_2500_nm": 19}, "ground_state": {"method": "r²SCAN", "program": "dft", "energy_above_hull_meV_per_atom": 53, "magnetic_order": "none"}, "notes_on_the_results": {"notes": ["The free electrons' plasma energy is 2.66 eV (1.9 across c and 3.8 along c). The plasmon is given for light polarised along c, where the crystal conducts best. That polarisation's ε₁ first rises through zero at 1.92 eV, but with an ε₂ of 11 that is too damped to count as a plasmon. The lowest zero that is sharp, or has little loss, is the plasmon at 7.67 eV. By axis, the lowest plasmons are: none under 8 eV (a zero at 0.78 eV is too damped) across c and 7.67 eV (a zero at 1.92 eV is too damped) along c.", "Up to 8 eV, the mean ε₂ of the transitions between bands has a local peak of 22 at 1.7 eV. For light polarised along c, the ε₂ of the transitions between bands is already over 1 at 0.3 eV, the lowest energy that is looked at, so no onset is given. A clear window, in which it stays under 1 just above the plasmon, is looked for only where the plasmon lies under 5 eV.", "At 633 nm, by axis, ε is −1.1 + 21i across c and 0.70 + 12i along c. Depending on the polarisation, it reflects 55% across c and 44% along c, a contrast of 11 points.", "The absorption of a small sphere of it in water has no strong, clear peak between 0.5 and 5 eV, but rises to 91 μm² per μm³ by 5 eV. The sphere's plasmon needs ε₁ near −3.5 and a small ε₂.", "From 0.78 eV to 1.88 eV, ε₁ is negative for one polarisation and positive for another, and that is the widest of several such stretches. But to count as hyperbolic it has to be larger in size than ε₂ in both, and no such range is 0.05 eV wide. Within that stretch it comes nearest at 0.92 eV, where ε is 9.6 + 13i across c and −11 + 15i along c."]}, "run_times": {"this_property": ["r²SCAN single point with independent-particle optics (18 atoms, 175 k-points, 194 empty bands, k·p interpolation between the k-points): 23 min on 16 vCPUs (AMD EPYC)."]}}